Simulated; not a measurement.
{"formula": "BaRh2Zn", "space_group": "R3m", "property": "optical response and colour of a metal", "method": {"name": "r²SCAN", "program": "dft", "known_error": "In our tests on 21 metals, its reflectance near 633 nm missed the measured one by 4 percentage points in the median, but by 19 to 28 in copper, TiN and AuAl₂, and in an earlier test by 38 in VN."}, "notes": ["The spectrum is that of independent particles, without local fields or spin–orbit coupling. The free electrons' damping isn't calculated, but taken as 0.1 eV. The transitions between bands are smeared by 0.1 eV, and their lifetimes, which would smooth peaks and dips, are left out.", "A reflectance is a flat surface's at normal incidence, and the colour is that of its mirror reflection in daylight. They and ε are means over polarisations. The film is free-standing and has that mean ε, and the sunlight is AM1.5G. The sphere is far smaller than the wavelength, and a value for a range is a mean over photon energy. The dip is the lowest clear local minimum from 390 to 750 nm, and its place is only rough.", "These are the figures of the magnetic order that is given, and can change much with that order. The plasma energy and colour can be far off if the moments are false.", "The lowest plasmon is taken as the first energy at which ε₁ rises through zero with an ε₂ under 2, or under 5 if that zero is sharp. The strongest peak of energy loss can lie far higher. Over 8 eV ε₁ often grazes zero, so the plasmon can be many eV wide, and another zero could have counted. Its energy hasn't been tested against measurement."], "caution": "The crystal's structure or ground state is in some doubt; see the notes after the results.", "values": {"unscreened_plasma_energy_of_free_electrons_eV": 2.96, "least_unscreened_plasma_energy_over_polarisations_eV": 1.69, "polarisation_of_plasmon_and_onset": "across c", "lowest_plasmon_eV": 9.5, "interband_onset_eV": null, "reflectance_percent": {"450 nm": 45, "550 nm": 50, "633 nm": 52, "650 nm": 53}, "permittivity_at_633_nm": {"ε1": -0.67, "ε2": 17}, "dip_in_reflectance": {"wavelength_nm": 440, "reflectance_percent": 44}, "interband_ε2": {"0.5 eV": 22, "0.75 eV": 27, "1 eV": 23, "1.25 eV": 18, "1.5 eV": 15, "2 eV": 15, "3 eV": 14, "5 eV": 3.3}, "plasmonic_quality_−ε1/ε2_at_633_nm": 0.04, "colour_CIELAB": {"L*": 76, "a*": -1, "b*": 4, "C*": 4}, "sunlight_absorbed_by_an_opaque_piece_percent": 49, "daylight_through_a_10_nm_film_percent": 30, "width_of_hyperbolic_range_eV": 0.0, "absorption_of_a_small_sphere_in_water_um2_per_um3": {"400 to 700 nm": 15, "700 to 1350 nm": 4.6}, "mean_interband_ε2_from_800_to_2500_nm": 21}, "structure": {"cell": {"a": 4.404, "c": 16.63}, "sites": [["Ba", "3a", 0, 0, 0], ["Rh", "3a", 0, 0, 0.1828], ["Rh", "3a", 0, 0, 0.5057], ["Zn", "3a", 0, 0, 0.8148]], "relaxed_in": "r²SCAN", "starting_structure": "a calculated one from the Alexandria database"}, "ground_state": {"method": "r²SCAN", "program": "dft", "energy_above_hull_meV_per_atom": 33, "magnetic_order": "ferromagnetic", "kind_of_order_is_decided_in_this_method": false}, "notes_on_the_results": {"notes": ["The free electrons' plasma energy is 2.96 eV (3.4 across c and 1.7 along c). The plasmon is given for light polarised across c, where the crystal conducts best. That polarisation's ε₁ first rises through zero at 1.48 eV, but with an ε₂ of 20 that is too damped to count as a plasmon. The lowest zero that is sharp, or has little loss, is the plasmon at 9.50 eV.", "Up to 8 eV, the mean ε₂ of the transitions between bands has a local peak of 21 at 1.8 eV. For light polarised across c, the ε₂ of the transitions between bands is already over 1 at 0.3 eV, the lowest energy that is looked at, so no onset is given. A clear window, in which it stays under 1 just above the plasmon, is looked for only where the plasmon lies under 5 eV.", "At 633 nm, by axis, ε is −6.1 + 21i across c and 10 + 9.0i along c. Depending on the polarisation, it reflects 61% across c and 36% along c, a contrast of 25 points.", "The absorption of a small sphere of it in water has no strong, clear peak between 0.5 and 5 eV, but rises to 172 μm² per μm³ by 5 eV. The sphere's plasmon needs ε₁ near −3.5 and a small ε₂.", "From 1.78 eV to 3.81 eV, ε₁ is negative for one polarisation and positive for another, and that is the widest of several such stretches. But to count as hyperbolic it has to be larger in size than ε₂ in both, and no such range is 0.05 eV wide. Within that stretch it comes nearest at 3.25 eV, where ε is −4.3 + 12i across c and 4.6 + 13i along c.", "The remaining notes are on the crystal's structure and ground state.", "The crystal lies 33 meV per atom above another structure of this formula, one from Alexandria in space group R-3m.", "The magnetic order is undecided, since the lowest states are too close to rank with confidence. DFT often gives a metal weak moments that the real one lacks, so this one's may not be real."]}, "run_times": {"this_property": ["r²SCAN single point with independent-particle optics (4 atoms, 2,704 k-points, 1,352-point k-mesh for the optics, 71 bands, k·p interpolation between the k-points, spin-polarised): 50 s on 16 vCPUs (AMD EPYC)."]}}